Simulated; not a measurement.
{"series": "surface segregation, as the face changes (dopant: As; its sublattice: Si sites; crystal: 4H-SiC; cover: H)", "what_changes": "the face", "about": "These values are gathered from the members' own records, and the series may have further members that aren't given here. A pair of members is compared in the methods that have both. The methods disagree on it if two put it in opposite orders, each by more than any stated margin, and it's otherwise too close to tell if one is within that margin. Signs are counted likewise. A percentage is null where the mean size is within the margin. Agreement between methods doesn't show that they're right.", "quantities": [{"quantity": "the segregation energy from a deep layer to the lowest site in the outermost layer of the atoms that it replaces, with any cover left in place, in eV", "methods_and_checks": ["Plane-wave PAW DFT on slabs in VASP 6.6.1, with no zero-point terms. The structures were relaxed with r²SCAN+rVV10, and any other method is a single point on those. This sort of step missed our check against measurements. Against 6 measured segregation enthalpies on Si(001) and Ge(001), r²SCAN+rVV10 was off by 0.29 eV on average (53% of their mean size), and too low in 4. On the same structures the error was 0.30 eV (53%) in HSE06-D3(BJ), 0.26 eV (47%) in rev-vdW-DF2, 0.28 eV (51%) in RPBE. Of 9 differences over 0.3 eV between those cases, r²SCAN+rVV10 had the right sign in 8, and was off by 0.39 eV (72%) on average. The references are all one laboratory's, from growth that may not have reached equilibrium, and no compound was checked. These checks, and any counts of repeated searches, are from calculations in our DFT code, another code. On our DFT code's structures for 81 cases, VASP's barriers and energies differed from that code's by a mean 0.016 eV in r²SCAN+rVV10 (1.4% of their mean size), by 0.009 eV or less in HSE06-D3(BJ) and RPBE (under 1%), and by 0.031 eV in rev-vdW-DF2 (3%). In the 38 quickest of 64 cases that were repeated whole, r²SCAN+rVV10's values differed by a median 0.013 eV (1%). But three of those searches ended with another path or site, and had values up to fourfold, or 1.5 eV, apart. RPBE has no dispersion term, so can put a state that dispersion binds, as it does a large adsorbed molecule, far too high. The methods' agreement is therefore also counted without it. "], "members": [{"member": "(000-1)", "note": "Its own record lists a doubt.", "r²SCAN+rVV10": 0.25, "HSE06-D3(BJ)": 0.23, "rev-vdW-DF2": 0.18, "RPBE": 0.19}, {"member": "(0001)", "note": "Its own record lists a doubt.", "r²SCAN+rVV10": -0.23, "HSE06-D3(BJ)": -0.21, "rev-vdW-DF2": -0.22, "RPBE": -0.24}, {"member": "(11-20)", "r²SCAN+rVV10": -0.93, "HSE06-D3(BJ)": -0.84, "rev-vdW-DF2": -0.81, "RPBE": -0.83}], "agreement": {"margin": 0.03, "all methods but RPBE": {"on_each_member's_sign": {"agree": 3, "disagree": 0}, "on_each_pair's_order": {"agree": 3, "disagree": 0}}, "all methods": {"on_each_member's_sign": {"agree": 3, "disagree": 0}, "on_each_pair's_order": {"agree": 3, "disagree": 0}}, "HSE06-D3(BJ) against r²SCAN+rVV10": {"on_each_member's_sign": {"agree": 3, "disagree": 0}, "on_each_pair's_order": {"agree": 3, "disagree": 0}, "mean_difference": 0.03, "mean_absolute_difference_as_percent_of_the_mean_size": 9.2, "mean_absolute_difference_in_changes_between_members_as_percent_of_their_mean_size": 9.3}, "rev-vdW-DF2 against r²SCAN+rVV10": {"on_each_member's_sign": {"agree": 3, "disagree": 0}, "on_each_pair's_order": {"agree": 3, "disagree": 0}, "mean_difference": 0.02, "mean_absolute_difference_as_percent_of_the_mean_size": 14.2, "mean_absolute_difference_in_changes_between_members_as_percent_of_their_mean_size": 16.1}, "RPBE against r²SCAN+rVV10": {"on_each_member's_sign": {"agree": 3, "disagree": 0}, "on_each_pair's_order": {"agree": 3, "disagree": 0}, "mean_difference": 0.01, "mean_absolute_difference_as_percent_of_the_mean_size": 12.1, "mean_absolute_difference_in_changes_between_members_as_percent_of_their_mean_size": 13.6}}}, {"quantity": "the segregation energy from a deep layer to the lowest site in the second outermost layer of the atoms that it replaces, with any cover left in place, in eV", "methods_and_checks": ["Plane-wave PAW DFT on slabs in VASP 6.6.1, with no zero-point terms. The structures were relaxed with r²SCAN+rVV10, and any other method is a single point on those. This sort of step missed our check against measurements. Against 6 measured segregation enthalpies on Si(001) and Ge(001), r²SCAN+rVV10 was off by 0.29 eV on average (53% of their mean size), and too low in 4. On the same structures the error was 0.30 eV (53%) in HSE06-D3(BJ), 0.26 eV (47%) in rev-vdW-DF2, 0.28 eV (51%) in RPBE. Of 9 differences over 0.3 eV between those cases, r²SCAN+rVV10 had the right sign in 8, and was off by 0.39 eV (72%) on average. The references are all one laboratory's, from growth that may not have reached equilibrium, and no compound was checked. These checks, and any counts of repeated searches, are from calculations in our DFT code, another code. On our DFT code's structures for 81 cases, VASP's barriers and energies differed from that code's by a mean 0.016 eV in r²SCAN+rVV10 (1.4% of their mean size), by 0.009 eV or less in HSE06-D3(BJ) and RPBE (under 1%), and by 0.031 eV in rev-vdW-DF2 (3%). In the 38 quickest of 64 cases that were repeated whole, r²SCAN+rVV10's values differed by a median 0.013 eV (1%). But three of those searches ended with another path or site, and had values up to fourfold, or 1.5 eV, apart. RPBE has no dispersion term, so can put a state that dispersion binds, as it does a large adsorbed molecule, far too high. The methods' agreement is therefore also counted without it. "], "members": [{"member": "(000-1)", "note": "Its own record lists a doubt.", "r²SCAN+rVV10": 0.06, "HSE06-D3(BJ)": 0.05, "rev-vdW-DF2": 0.06, "RPBE": 0.06}, {"member": "(0001)", "note": "Its own record lists a doubt.", "r²SCAN+rVV10": -0.01, "HSE06-D3(BJ)": 0.02, "rev-vdW-DF2": -0.01, "RPBE": -0.02}, {"member": "(11-20)", "r²SCAN+rVV10": 0.1, "HSE06-D3(BJ)": 0.11, "rev-vdW-DF2": 0.08, "RPBE": 0.07}], "agreement": {"margin": 0.03, "all methods but RPBE": {"on_each_member's_sign": {"agree": 2, "disagree": 0, "too_close_to_tell": 1}, "on_each_pair's_order": {"agree": 1, "disagree": 0, "too_close_to_tell": 2}}, "all methods": {"on_each_member's_sign": {"agree": 2, "disagree": 0, "too_close_to_tell": 1}, "on_each_pair's_order": {"agree": 1, "disagree": 0, "too_close_to_tell": 2}}, "HSE06-D3(BJ) against r²SCAN+rVV10": {"on_each_member's_sign": {"agree": 2, "disagree": 0, "too_close_to_tell": 1}, "on_each_pair's_order": {"agree": 2, "disagree": 0, "too_close_to_tell": 1}, "mean_difference": 0.01, "mean_absolute_difference_as_percent_of_the_mean_size": 29.4, "mean_absolute_difference_in_changes_between_members_as_percent_of_their_mean_size": 36.4}, "rev-vdW-DF2 against r²SCAN+rVV10": {"on_each_member's_sign": {"agree": 2, "disagree": 0, "too_close_to_tell": 1}, "on_each_pair's_order": {"agree": 2, "disagree": 0, "too_close_to_tell": 1}, "mean_difference": -0.00667, "mean_absolute_difference_as_percent_of_the_mean_size": 11.8, "mean_absolute_difference_in_changes_between_members_as_percent_of_their_mean_size": 18.2}, "RPBE against r²SCAN+rVV10": {"on_each_member's_sign": {"agree": 2, "disagree": 0, "too_close_to_tell": 1}, "on_each_pair's_order": {"agree": 2, "disagree": 0, "too_close_to_tell": 1}, "mean_difference": -0.0133, "mean_absolute_difference_as_percent_of_the_mean_size": 23.5, "mean_absolute_difference_in_changes_between_members_as_percent_of_their_mean_size": 27.3}}}, {"quantity": "the segregation energy from a deep layer to a bare top site, whose covering atom goes to the gas as half a molecule, in eV", "methods_and_checks": ["Plane-wave PAW DFT on slabs in VASP 6.6.1, with no zero-point terms. The structures were relaxed with r²SCAN+rVV10, and any other method is a single point on those. This sort of step missed our check against measurements. Against 6 measured segregation enthalpies on Si(001) and Ge(001), r²SCAN+rVV10 was off by 0.29 eV on average (53% of their mean size), and too low in 4. On the same structures the error was 0.30 eV (53%) in HSE06-D3(BJ), 0.26 eV (47%) in rev-vdW-DF2, 0.28 eV (51%) in RPBE. Of 9 differences over 0.3 eV between those cases, r²SCAN+rVV10 had the right sign in 8, and was off by 0.39 eV (72%) on average. The references are all one laboratory's, from growth that may not have reached equilibrium, and no compound was checked. These checks, and any counts of repeated searches, are from calculations in our DFT code, another code. On our DFT code's structures for 81 cases, VASP's barriers and energies differed from that code's by a mean 0.016 eV in r²SCAN+rVV10 (1.4% of their mean size), by 0.009 eV or less in HSE06-D3(BJ) and RPBE (under 1%), and by 0.031 eV in rev-vdW-DF2 (3%). In the 38 quickest of 64 cases that were repeated whole, r²SCAN+rVV10's values differed by a median 0.013 eV (1%). But three of those searches ended with another path or site, and had values up to fourfold, or 1.5 eV, apart. RPBE has no dispersion term, so can put a state that dispersion binds, as it does a large adsorbed molecule, far too high. The methods' agreement is therefore also counted without it. "], "members": [{"member": "(0001)", "note": "Its own record lists a doubt.", "r²SCAN+rVV10": -2.27, "HSE06-D3(BJ)": -2.2, "rev-vdW-DF2": -2.23, "RPBE": -2.29}, {"member": "(11-20)", "r²SCAN+rVV10": -2.56, "HSE06-D3(BJ)": -2.55, "rev-vdW-DF2": -2.48, "RPBE": -2.56}], "agreement": {"margin": 0.03, "all methods but RPBE": {"on_each_member's_sign": {"agree": 2, "disagree": 0}, "on_each_pair's_order": {"agree": 1, "disagree": 0}}, "all methods": {"on_each_member's_sign": {"agree": 2, "disagree": 0}, "on_each_pair's_order": {"agree": 1, "disagree": 0}}, "HSE06-D3(BJ) against r²SCAN+rVV10": {"on_each_member's_sign": {"agree": 2, "disagree": 0}, "on_each_pair's_order": {"agree": 1, "disagree": 0}, "mean_difference": 0.04, "mean_absolute_difference_as_percent_of_the_mean_size": 1.7, "mean_absolute_difference_in_changes_between_members_as_percent_of_their_mean_size": 20.7}, "rev-vdW-DF2 against r²SCAN+rVV10": {"on_each_member's_sign": {"agree": 2, "disagree": 0}, "on_each_pair's_order": {"agree": 1, "disagree": 0}, "mean_difference": 0.06, "mean_absolute_difference_as_percent_of_the_mean_size": 2.5, "mean_absolute_difference_in_changes_between_members_as_percent_of_their_mean_size": 13.8}, "RPBE against r²SCAN+rVV10": {"on_each_member's_sign": {"agree": 2, "disagree": 0}, "on_each_pair's_order": {"agree": 1, "disagree": 0}, "mean_difference": -0.01, "mean_absolute_difference_as_percent_of_the_mean_size": 0.4, "mean_absolute_difference_in_changes_between_members_as_percent_of_their_mean_size": 6.9}}}]}